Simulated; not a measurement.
{"formula": "Ca2MgWO6", "space_group": "P2_1/c", "property": "phonon spectrum", "method": {"name": "harmonic phonons by finite displacements in r²SCAN", "program": "The DFT code for the forces and phonopy 4.13 for the interpolation, with our own scripts for the force constants and sums", "known_error": "In our tests of r²SCAN on insulators without moments, the highest optical frequency at Γ, without any longitudinal shift, was typically 1.3% from the measured one (91 crystals) and the entropy at 298 K 1.2% (62), with nine in ten within about 6 and 4%, but one soft polar mode was 30% too low."}, "notes": ["The force constants are from frozen waves at 8 distinct wavevectors, on a superlattice that is at least 10 Å across.", "The LO–TO splitting is from Born charges and ε∞ found by perturbation theory with r²SCAN.", "The sums over the modes are given whether or not the crystal survives to each temperature, and leave out anharmonicity and thermal expansion.", "An instability between the calculated wavevectors could be missed, as could a weak one to a uniform strain.", "The Debye temperature is that of a Debye spectrum with the same mean frequency, and can lie far from the usual one, which rests on the sound waves.", "The dispersion's lines are in the reciprocal axes of the conventional cell, and run from Γ up to the wave that doubles the primitive cell. A point with * is interpolated, which is least sure for the lowest branches, and can make a real mode imaginary. At ζ = 0 the longitudinal modes have their shift for that direction.", "Wavevectors q are in the reciprocal axes of the conventional cell.", "The values leave out spin–orbit coupling.", "The remaining notes are on the crystal's structure and ground state.", "In a wide-gap oxide of Ti, V, Nb, Ta, Mo or W, the gap in r²SCAN is typically 0 to 15% below the measured edge of absorption, by our tests."], "structure": {"cell": {"a": 5.402, "b": 5.556, "c": 9.396, "beta": 124.95}, "sites": [["Ca", "4e", 0.2362, 0.0509, 0.7478], ["Mg", "2a", 0, 0, 0], ["W", "2d", 0.5, 0, 0.5], ["O", "4e", 0.17, 0.1953, 0.4563], ["O", "4e", 0.2589, 0.7162, 0.4509], ["O", "4e", 0.3483, 0.0276, 0.2595]], "relaxed_in": "r²SCAN", "starting_structure": "a measured one from the Crystallography Open Database"}, "values": {"has_imaginary_modes": false, "highest_frequency_cm-1": 834, "optical_frequencies_at_gamma_cm-1": [92, 105, 147, 148, 151, 164, 175, 178, 182, 187, 187, 200, 205, 207, 214, 223, 250, 253, 256, 265, 266, 273, 283, 287, 304, 312, 315, 316, 316, 323, 335, 344, 358, 365, 375, 387, 408, 428, 435, 442, 470, 475, 478, 483, 497, 597, 602, 605, 607, 609, 621, 626, 630, 652, 734, 822, 833], "frequencies_at_zone_boundary_cm-1": {"q = (0, 0, 1/2)": [75, 75, 82, 82, 128, 128, 141, 141, 165, 165, 179, 179, 189, 189, 207, 207, 215, 215, 239, 239, 248, 248, 271, 271, 285, 285, 297, 297, 308, 308, 328, 328, 349, 349, 361, 361, 374, 374, 390, 390, 453, 453, 468, 468, 482, 482, 487, 487, 601, 601, 607, 607, 619, 619, 633, 633, 756, 756, 830, 830], "q = (1/2, 0, 0)": [83, 92, 95, 111, 122, 127, 129, 141, 142, 159, 169, 183, 191, 198, 198, 203, 213, 216, 217, 225, 236, 256, 257, 260, 287, 288, 315, 321, 327, 328, 332, 340, 353, 359, 362, 372, 381, 381, 382, 386, 427, 435, 454, 465, 466, 478, 526, 527, 555, 567, 576, 579, 635, 642, 651, 657, 754, 758, 833, 834], "q = (1/2, 1/2, 1/2)": [84, 84, 93, 93, 142, 142, 142, 142, 152, 152, 164, 164, 169, 169, 191, 191, 202, 202, 248, 248, 262, 262, 273, 273, 276, 276, 301, 301, 316, 316, 323, 323, 344, 344, 374, 374, 408, 408, 424, 424, 436, 436, 439, 439, 485, 485, 500, 500, 610, 610, 616, 616, 624, 624, 651, 651, 730, 730, 823, 823], "q = (0, 1/2, 1/2)": [87, 87, 98, 98, 124, 124, 124, 124, 154, 154, 190, 190, 194, 194, 203, 203, 219, 219, 224, 224, 262, 262, 273, 273, 301, 301, 305, 305, 338, 338, 340, 340, 344, 344, 360, 360, 365, 365, 390, 390, 443, 443, 461, 461, 463, 463, 520, 520, 565, 565, 576, 576, 645, 645, 651, 651, 759, 759, 832, 832], "q = (0, 1/2, 0)": [92, 92, 105, 105, 114, 114, 147, 147, 160, 160, 171, 171, 178, 178, 202, 202, 212, 212, 239, 239, 263, 263, 279, 279, 292, 292, 303, 303, 317, 317, 340, 340, 353, 353, 370, 370, 376, 376, 394, 394, 437, 437, 454, 454, 485, 485, 500, 500, 575, 575, 608, 608, 634, 634, 649, 649, 751, 751, 829, 829], "q = (1/2, 0, 1/2)": [94, 94, 99, 99, 119, 119, 143, 143, 154, 154, 173, 173, 194, 194, 199, 199, 210, 210, 229, 229, 240, 240, 276, 276, 285, 285, 303, 303, 321, 321, 333, 333, 349, 349, 373, 373, 377, 377, 405, 405, 431, 431, 451, 451, 493, 493, 503, 503, 563, 563, 622, 622, 634, 634, 640, 640, 749, 749, 830, 830], "q = (1/2, 1/2, 0)": [102, 102, 107, 107, 117, 117, 141, 141, 148, 148, 157, 157, 193, 193, 199, 199, 204, 204, 236, 236, 253, 253, 266, 266, 286, 286, 314, 314, 320, 320, 326, 326, 358, 358, 391, 391, 402, 402, 408, 408, 431, 431, 437, 437, 490, 490, 494, 494, 586, 586, 627, 627, 628, 628, 646, 646, 739, 739, 826, 826]}, "dispersion_cm-1": {"(ζ, 0, 0)": {"ζ = 0": [0, 0, 0, 92, 106, 147, 148, 151, 165, 175, 178, 187, 187, 188, 200, 207, 214, 217, 223, 250, 253, 256, 265, 266, 282, 287, 293, 312, 312, 315, 316, 317, 335, 344, 352, 358, 365, 381, 408, 428, 435, 442, 470, 475, 478, 483, 497, 506, 597, 605, 605, 607, 609, 623, 626, 652, 734, 768, 822, 833], "ζ = 1/4*": [67, 76, 92, 103, 117, 123, 149, 150, 154, 171, 172, 180, 185, 187, 198, 203, 204, 209, 226, 235, 239, 260, 266, 278, 286, 289, 305, 307, 311, 317, 327, 336, 349, 359, 359, 362, 368, 374, 395, 410, 434, 438, 458, 464, 478, 490, 501, 517, 569, 581, 595, 615, 627, 631, 632, 643, 748, 765, 826, 834], "ζ = 1/2": [83, 92, 95, 111, 122, 127, 129, 141, 142, 159, 169, 183, 191, 198, 198, 203, 213, 216, 217, 225, 236, 256, 257, 260, 287, 288, 315, 321, 327, 328, 332, 340, 353, 359, 362, 372, 381, 381, 382, 386, 427, 435, 454, 465, 466, 478, 526, 527, 555, 567, 576, 579, 635, 642, 651, 657, 754, 758, 833, 834]}, "(0, ζ, 0)": {"ζ = 0": [0, 0, 0, 92, 105, 147, 149, 151, 164, 175, 178, 182, 187, 188, 200, 205, 207, 214, 233, 250, 256, 256, 265, 273, 283, 283, 294, 304, 312, 315, 316, 316, 323, 341, 356, 365, 375, 387, 408, 428, 433, 442, 470, 475, 477, 478, 495, 497, 597, 602, 605, 609, 621, 626, 630, 651, 734, 762, 822, 833], "ζ = 1/4*": [54, 63, 92, 98, 105, 129, 149, 156, 160, 165, 169, 177, 178, 193, 194, 208, 217, 219, 225, 244, 250, 258, 269, 279, 287, 293, 301, 301, 315, 321, 329, 333, 339, 343, 356, 361, 377, 388, 396, 420, 432, 438, 457, 470, 479, 483, 497, 500, 583, 588, 605, 607, 626, 638, 640, 650, 740, 759, 824, 833], "ζ = 1/2": [92, 92, 105, 105, 114, 114, 147, 147, 160, 160, 171, 171, 178, 178, 202, 202, 212, 212, 239, 239, 263, 263, 279, 279, 292, 292, 303, 303, 317, 317, 340, 340, 353, 353, 370, 370, 376, 376, 394, 394, 437, 437, 454, 454, 485, 485, 500, 500, 575, 575, 608, 608, 634, 634, 649, 649, 751, 751, 829, 829]}, "(0, 0, ζ)": {"ζ = 0": [0, 0, 0, 92, 106, 147, 148, 151, 175, 175, 178, 187, 187, 200, 200, 207, 207, 214, 223, 250, 253, 256, 265, 266, 277, 287, 291, 312, 312, 315, 316, 323, 335, 344, 346, 358, 372, 384, 408, 428, 435, 440, 470, 475, 478, 483, 486, 497, 597, 605, 607, 607, 609, 624, 626, 652, 734, 773, 822, 833], "ζ = 1/4*": [42, 46, 72, 90, 102, 145, 146, 149, 164, 167, 179, 188, 189, 193, 206, 207, 209, 214, 230, 244, 249, 259, 263, 271, 278, 290, 290, 307, 309, 311, 323, 327, 341, 348, 351, 362, 371, 376, 400, 411, 445, 447, 472, 473, 476, 483, 485, 494, 599, 604, 607, 607, 612, 624, 626, 645, 741, 768, 825, 832], "ζ = 1/2": [75, 75, 82, 82, 128, 128, 141, 141, 165, 165, 179, 179, 189, 189, 207, 207, 215, 215, 239, 239, 248, 248, 271, 271, 285, 285, 297, 297, 308, 308, 328, 328, 349, 349, 361, 361, 374, 374, 390, 390, 453, 453, 468, 468, 482, 482, 487, 487, 601, 601, 607, 607, 619, 619, 633, 633, 756, 756, 830, 830]}}, "density_of_states": {"bin_width_cm-1": 50, "percent_of_modes": [0, 4, 9, 12, 9, 10, 11, 10, 6, 7, 2, 4, 8, 1, 2, 2, 3]}, "mean_frequency_cm-1": 360, "mean_frequency_by_element_cm-1": {"Ca": 210, "Mg": 335, "W": 195, "O": 441}, "debye_temperature_of_the_mean_frequency_K": 690, "widest_gap_cm-1": 72, "branch_groups": [{"branches": 48, "range_cm-1": [0, 527], "kinetic_energy_percent": {"O": 51, "Ca": 25, "Mg": 12, "W": 12}}, {"branches": 8, "range_cm-1": [555, 658], "kinetic_energy_percent": {"O": 96}}, {"branches": 2, "range_cm-1": [730, 773], "kinetic_energy_percent": {"O": 93}}, {"branches": 2, "range_cm-1": [822, 834], "kinetic_energy_percent": {"O": 99}}], "zero_point_energy_meV_per_atom": 66.9, "vibrational_free_energy_meV_per_atom": {"50 K": 67, "100 K": 66, "200 K": 57, "298 K": 42, "600 K": -42, "1000 K": -209}, "vibrational_entropy_J_per_K_mol_atoms": {"50 K": 0.9, "100 K": 4.0, "200 K": 11.8, "298 K": 18.7, "600 K": 33.7, "1000 K": 45.8}, "isochoric_heat_capacity_J_per_K_mol_atoms": {"50 K": 2.3, "100 K": 7.4, "200 K": 15.1, "298 K": 19.1, "600 K": 23.1, "1000 K": 24.2}, "isochoric_specific_heat_at_298_K_J_per_g_K": 0.497, "mean_on_site_force_constant_N_per_m": {"Ca": 123, "Mg": 172, "W": 653, "O": 218}, "rms_displacement_along_one_axis_at_298_K_Å": {"Ca": 0.084, "Mg": 0.069, "W": 0.055, "O": 0.08}, "rms_displacement_along_one_axis_at_0_K_Å": {"Ca": 0.049, "Mg": 0.048, "W": 0.026, "O": 0.056}, "rms_displacement_by_axis_at_298_K_Å": {"Ca": {"a": 0.083, "b": 0.081, "c": 0.085}, "Mg": {"a": 0.07, "b": 0.069, "c": 0.067}, "W": {"a": 0.056, "b": 0.055, "c": 0.055}, "O": {"a": 0.08, "b": 0.079, "c": 0.08}}}, "measured": ["The measured highest Raman-active phonon that isn't an LO mode is 836 cm⁻¹, by Raman scattering, on a powder (Andrews et al., Dalton Transactions, 2015).", "A measured frequency includes anharmonicity, which a harmonic one leaves out, and a mode that the measurement doesn't see can lie higher.", "Measured: highest zone-centre phonon 836 cm⁻¹ (powder, Raman)."], "ground_state": {"method": "r²SCAN", "program": "dft", "energy_above_hull_meV_per_atom": 0, "magnetic_order": "none"}, "notes_on_the_results": {"notes": ["The optical frequencies at Γ are without the shift of the longitudinal modes, which takes none above the highest.", "The zone's boundary is listed only where a wave doubles the cell. The softest mode there has 57% of its kinetic energy on W, 21% on O and 18% on Ca, and moves the atoms mostly along a."]}, "run_times": {"this_property": ["r²SCAN single point, 37 runs (20 atoms, 64 k-points): 17 to 30 s each on 4 vCPUs (AMD EPYC), summing to 17 min.", "r²SCAN single point, 108 runs (40 atoms, 32 k-points): 16 to 36 s each on 16 vCPUs (AMD EPYC), summing to 36 min.", "r²SCAN DFPT permittivity and Born charges with their ground state (20 atoms, 36 k-points, further k-points of its own for the field's response): 21 s on 16 vCPUs (AMD EPYC).", "phonopy, phonon spectrum and thermal properties from given force constants (20 atoms): 17 s on 4 vCPUs (Intel Xeon).", "phonopy, phonon density of states from given force constants (20 atoms): 6 s on 4 vCPUs (Intel Xeon).", "phonopy, phonon dispersion from given force constants (20 atoms): 2 s on 4 vCPUs (Intel Xeon).", "Together these used 11 vCPU-hours."]}}